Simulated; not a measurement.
{"formula": "Sr2Au3Ga4Sn", "space_group": "P-4m2", "property": "orbital make-up of the electronic states", "method": {"name": "r²SCAN, with Löwdin's projections of the states", "program": "our DFT code", "known_error": "In our tests on 61 crystals, our DFT code and VASP agreed within 0.05 eV on a centre and 1 point on a share nine times in ten, but another choice of orbitals often changes a share by 10 to 60% of itself, and typically moves a centre by 0.1 eV, or by 0.3 for an early metal's d and 0.7 for a metal's p."}, "notes": ["Our DFT code projects the states on free atoms' orbitals, made orthogonal by Löwdin's method, and our own script averages over energy, so counts and shares are approximate.", "A shell's centre is the mean energy of the middle 80% of its filled states, over all its element's atoms, and its marks are the means around their 10% and 90% points. Its count includes its share of the bonds, so a formally empty shell has one too.", "Energies are from the Fermi level, and states are counted down to −12 eV, or −17 for Ga 4s, Ga 4p, Sn 5s and Sn 5p. A shell may have gaps between its marks, so its centre is a mean and needn't be a level. Weight in a distant band can pull a mark far out, and the centre too.", "Densities of states are of both spins, and are converged to about 5%, except beside narrow peaks and in dips. Those at the Fermi level are averaged over about 0.1 eV, so beside a steep edge they take in its tail.", "The rest of the states lies in shells that aren't named, such as most elements' outer s, or in no orbital, as between the atoms. Most metals' empty p shells aren't projected on, so their neighbours' counts and shares take in part of that weight.", "The empty d shell of Sr is projected on for the shares, and not for the counts.", "The d shell of Sr is wide enough to take in part of the neighbours' states, so its weight at the Fermi level can be too high.", "These states are calculated without spin–orbit coupling, which would split Au 5d and Sn 5p."], "structure": {"cell": {"a": 4.46, "c": 11.07}, "sites": [["Sr", "2g", 0, 0.5, 0.258], ["Au", "1a", 0, 0, 0], ["Au", "2g", 0, 0.5, 0.624], ["Ga", "1c", 0.5, 0.5, 0.5], ["Ga", "1d", 0, 0, 0.5], ["Ga", "2g", 0, 0.5, 0.8536], ["Sn", "1b", 0.5, 0.5, 0]], "relaxed_in": "r²SCAN", "starting_structure": "a calculated one from the Alexandria database"}, "values": {"filled_shells": {"Au 5d": {"electrons_per_atom": 9.6, "centre_eV": -5.09, "lower_mark_eV": -6.2, "upper_mark_eV": -3.8}, "Ga 4s": {"electrons_per_atom": 1.4, "centre_eV": -6.31, "lower_mark_eV": -9.4, "upper_mark_eV": -1.7}, "Ga 4p": {"electrons_per_atom": 2.5, "centre_eV": -3.04, "lower_mark_eV": -7.2, "upper_mark_eV": -0.4}, "Sn 5s": {"electrons_per_atom": 1.3, "centre_eV": -7.66, "lower_mark_eV": -10.2, "upper_mark_eV": -2.4}, "Sn 5p": {"electrons_per_atom": 2.8, "centre_eV": -3.68, "lower_mark_eV": -7.8, "upper_mark_eV": -0.9}}, "states_at_the_fermi_level_per_eV_per_atom": 0.37, "mean_states_per_eV_per_atom_in_ranges_from_the_fermi_level": {"−1.5 to 0 eV": 0.4, "−0.3 to 0 eV": 0.37, "0 to 0.3 eV": 0.37, "0 to 1.5 eV": 0.3}, "shares_at_the_fermi_level_percent": {"Ga 4p": 46, "Sr 4d": 22, "Au 5d": 7, "Sn 5p": 7, "Ga 4s": 6, "Sn 5s": 2, "the rest": 11}, "states_at_the_fermi_level_per_eV_per_atom_of_its_element": {"Sr 4d": 0.4, "Au 5d": 0.089, "Ga 4s": 0.055, "Ga 4p": 0.42, "Sn 5s": 0.058, "Sn 5p": 0.24}}, "ground_state": {"method": "r²SCAN", "program": "our DFT code", "energy_above_hull_meV_per_atom": 9, "magnetic_order": "none"}, "notes_on_the_results": {"notes": ["Within 1.5 eV of the Fermi level the density of states, per eV and atom and averaged over about 0.1 eV, is highest (0.50) at −0.80 eV. Within 1.5 eV of the Fermi level it is lowest (0.19) at +1.45 eV."]}, "run_times": {"this_property": ["Our DFT code, r²SCAN single point with density of states, 2 runs (10 atoms, 256 k-points, 1,350-point k-mesh for the density of states): 37 to 38 s each on 16 vCPUs (AMD EPYC).", "Of these, the runs added for the analysis of the shells (methods run: r²SCAN) used 9.9 vCPU-minutes.", "Of these, the runs added for the analysis of the Fermi level (methods run: r²SCAN) used 10 vCPU-minutes.", "A calculation may also rest on runs that weren't added for it."]}}